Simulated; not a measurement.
{"formula": "Zn2Ga6Al3", "space_group": "R-3m", "property": "optical response and colour of a metal", "method": {"name": "r²SCAN", "program": "dft", "known_error": "In our tests on 21 metals, its reflectance near 633 nm missed the measured one by 4 percentage points in the median, but by 19 to 28 in copper, TiN and AuAl₂, and in an earlier test by 38 in VN."}, "notes": ["The spectrum is that of independent particles, without local fields or spin–orbit coupling. The free electrons' damping isn't calculated, but taken as 0.1 eV. The transitions between bands are smeared by 0.1 eV, and their lifetimes, which would smooth peaks and dips, are left out.", "A reflectance is a flat surface's at normal incidence, and the colour is that of its mirror reflection in daylight. They and ε are means over polarisations. The film is free-standing and has that mean ε, and the sunlight is AM1.5G. The sphere is far smaller than the wavelength, and a value for a range is a mean over photon energy.", "The lowest plasmon is taken as the first energy at which ε₁ rises through zero with an ε₂ under 2, or under 5 if that zero is sharp. The strongest peak of energy loss can lie far higher. Over 8 eV ε₁ often grazes zero, so the plasmon can be many eV wide, and another zero could have counted. Its energy hasn't been tested against measurement."], "values": {"unscreened_plasma_energy_of_free_electrons_eV": 9.38, "least_unscreened_plasma_energy_over_polarisations_eV": 7.58, "polarisation_of_plasmon_and_onset": "across c", "lowest_plasmon_eV": 14.07, "interband_onset_eV": null, "reflectance_percent": {"450 nm": 90, "550 nm": 90, "633 nm": 91, "650 nm": 91}, "permittivity_at_633_nm": {"ε1": -57, "ε2": 24}, "interband_ε2": {"0.5 eV": 301, "0.75 eV": 143, "1 eV": 91, "1.25 eV": 59, "1.5 eV": 52, "2 eV": 21, "3 eV": 7.2, "5 eV": 1.3}, "plasmonic_quality_−ε1/ε2_at_633_nm": 2.4, "colour_CIELAB": {"L*": 96, "a*": 0, "b*": 0, "C*": 0}, "sunlight_absorbed_by_an_opaque_piece_percent": 10, "daylight_through_a_10_nm_film_percent": 8, "width_of_hyperbolic_range_eV": 0.0, "absorption_of_a_small_sphere_in_water_um2_per_um3": {"400 to 700 nm": 2.7, "700 to 1350 nm": 0.78}, "mean_interband_ε2_from_800_to_2500_nm": 114}, "structure": {"cell": {"a": 3.032, "c": 69.139}, "sites": [["Zn", "6c", 0, 0, 0.4553], ["Ga", "6c", 0, 0, 0.0924], ["Ga", "6c", 0, 0, 0.1819], ["Ga", "6c", 0, 0, 0.3643], ["Al", "3a", 0, 0, 0], ["Al", "6c", 0, 0, 0.2716]], "relaxed_in": "r²SCAN", "starting_structure": "a calculated one from the Alexandria database"}, "ground_state": {"method": "r²SCAN", "program": "dft", "energy_above_hull_meV_per_atom": 103, "magnetic_order": "none"}, "notes_on_the_results": {"notes": ["The free electrons' plasma energy is 9.38 eV (10.2 across c and 7.6 along c). The plasmon is given for light polarised across c, where the crystal conducts best. With the transitions between bands, the lowest plasmon lies at 14.07 eV, where that polarisation's ε₁ rises through zero and ε₂, with the free electrons' part, is 0.15.", "For light polarised across c, the ε₂ of the transitions between bands is already over 1 at 0.3 eV, the lowest energy that is looked at, so no onset is given. A clear window, in which it stays under 1 just above the plasmon, is looked for only where the plasmon lies under 5 eV.", "At 633 nm, depending on the polarisation, it reflects 92% across c and 88% along c, a contrast of 4 points.", "The absorption of a small sphere of it in water has no strong, clear peak between 0.5 and 5 eV, but rises to 23 μm² per μm³ by 5 eV. The sphere's plasmon needs ε₁ near −3.5 and a small ε₂."]}, "run_times": {"this_property": ["r²SCAN single point with independent-particle optics (11 atoms, 392 k-points, 117 bands, k·p interpolation between the k-points): 1.8 min on 4 vCPUs (AMD EPYC)."]}}